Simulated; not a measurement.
{"material": "amorphous Sn₅₅In₃₅Ga₁₀ oxide", "family": "amorphous oxide semiconductors", "design": {"base": "Sn", "second": "In", "second_percent": 35, "third": "Ga", "third_percent": 10, "fourth": null, "fourth_percent": 0}, "nominal_atomic_percent": {"Ga": 3.6, "In": 12.61, "O": 63.96, "Sn": 19.82}, "method": "One cell of this glass, which learned potentials quenched from the melt and DFT then relaxed. One cell's values scatter about the glass's. Springs kept the hot anions from pairing. So fast a quench leaves more disorder than a real glass has, and the composition may really crystallise or unmix. VASP then calculated the cells in r²SCAN+rVV10 at one k-point, without spin. A cell counts as relaxed if no force is over 0.15 eV/Å. A learned potential proposes how the ions follow a strain or a field, and directions in which it slides are pinned. That can leave one cell's modulus a fifth too high. The moduli are Voigt's averages, an upper bound. Neighbours are counted within 1.32 times the cation's usual distance to its three nearest anions, and their means are over the cations. The mean bond length averages each kind of bond's median. The formation energy is from the elements' crystals and molecules, whose runs had their own cutoff and k-meshes, with no correction. The electrons' responses are plain r²SCAN's. The spectrum is of independent electrons on a finer mesh, with the empty bands raised by HSE06's shift. Tauc's line is fitted where α is 30,000 to 200,000 per cm, and no gap is given where it ends well below the cells' lowest transitions. The index is at 633 nm, from ε∞ in a finite field, with that spectrum's dispersion.", "check_against_measurements": {"summary": "Against measurements on dense films and bulk glasses of oxides and oxynitrides, this method's mean error, and its root-mean-square error in a change, were: density 1% low and 5% (45 cases); Young's modulus 18% low and 21% (29 cases); index 1% high and 3% (34 cases); dielectric constant κ 3% low and 37% (76 cases); Tauc gap 13% low and 23% (31 cases, and 1 with no value). Over amorphous materials of all sorts, they were 1% high and 2% for 50 bond lengths, and 1% high and 13% for 53 coordination numbers. No formation energy or thermal conductivity was compared.", "properties": {"density": {"bar": "met", "least_change_taken_as_resolved": "12%"}, "Young's modulus": {"bar": "missed, with an error in a change of 21% (23% among films), against a bar of 11% and 64% for predicting no change", "least_change_taken_as_resolved": "26%"}, "refractive index": {"bar": "missed, with an error in a change of 4.1% among films, against a bar of 3.5% and 19% for predicting no change", "least_change_taken_as_resolved": "7%"}, "dielectric constant κ": {"bar": "missed, with an error in a change of 37% (45% among films), against a bar of 15% and 90% for predicting no change", "least_change_taken_as_resolved": "57%"}, "mean bond length": {"bar": "missed, with an error in a change of 2.7% among films, against a bar of 2% and 22% for predicting no change", "least_change_taken_as_resolved": "4%"}, "mean coordination number": {"bar": "missed, with an error in a change of 13% (15% among films), against a bar of 10% and 69% for predicting no change", "least_change_taken_as_resolved": "17%"}}}, "atoms_in_the_cell": {"Ga": 4, "In": 12, "O": 62, "Sn": 19}, "density_g_per_cm3": 6.533, "youngs_modulus_gpa": 119.052, "mean_coordination": 5.829, "mean_bond_length_angstrom": 2.087, "formation_energy_ev_per_atom": -1.792, "bulk_modulus_gpa": 116.418, "shear_modulus_gpa": 44.771, "failures": [], "structure_from_the_learned_potential": {"cubic_cell_side_angstrom": 10.788, "positions_angstrom": {"Ga": [[6.4, 6.302, 1.749], [1.992, 8.948, 10.355], [8.126, 1.068, 5.909], [1.448, 6.236, 5.104]], "In": [[3.954, 5.146, 6.525], [4.277, 8.315, 4.491], [10.087, 1.301, 3.423], [7.544, 8.686, 9.851], [7.822, 3.562, 1.585], [3.955, 5.217, 3.097], [2.459, 2.657, 8.269], [10.342, 6.316, 7.613], [7.665, 9.18, 3.745], [4.579, 8.75, 1.19], [5.091, 0.887, 3.596], [9.916, 9.247, 6.126]], "O": [[5.88, 10.041, 10.63], [3.405, 0.813, 7.639], [1.936, 4.686, 6.041], [3.189, 10.315, 0.366], [5.633, 2.686, 4.555], [2.001, 5.887, 3.391], [9.59, 5.539, 9.411], [0.463, 3.186, 3.571], [7.866, 5.467, 0.926], [8.867, 2.281, 9.216], [10.127, 3.887, 0.742], [3.105, 9.402, 5.967], [5.583, 4.416, 1.882], [9.346, 2.346, 5.226], [4.157, 4.903, 10.33], [6.232, 8.393, 5.263], [1.293, 2.105, 6.497], [6.272, 7.897, 8.471], [0.301, 0.738, 1.597], [3.16, 7.578, 0.141], [3.694, 1.173, 5.084], [6.741, 4.462, 9.593], [9.287, 8.016, 0.041], [3.841, 1.548, 2.05], [10.248, 4.193, 7.419], [0.635, 10.279, 7.121], [1.2, 0.231, 4.05], [4.796, 7.153, 2.64], [1.197, 9.036, 1.41], [3.629, 6.456, 8.305], [8.838, 7.851, 7.485], [6.395, 0.41, 5.531], [10.475, 5.484, 5.095], [5.923, 5.663, 7.285], [6.035, 7.261, 0.156], [7.053, 2.769, 6.803], [6.447, 2.18, 0.284], [8.771, 0.022, 7.351], [0.395, 9.927, 9.827], [7.923, 5.732, 5.737], [7.996, 4.359, 3.57], [8.628, 10.566, 10.243], [6.217, 10.294, 2.54], [7.494, 7.197, 2.919], [8.973, 10.636, 4.666], [3.203, 9.29, 8.864], [8.636, 9.856, 1.96], [1.576, 4.317, 9.188], [2.805, 4.054, 1.721], [0.635, 1.896, 9.223], [1.244, 7.354, 8.911], [9.189, 8.021, 4.668], [5.886, 1.034, 8.411], [3.209, 6.954, 5.67], [3.705, 2.065, 9.99], [0.978, 5.915, 0.589], [10.186, 6.028, 2.465], [5.15, 5.264, 4.782], [3.691, 9.696, 3.007], [0.767, 7.57, 6.318], [8.294, 1.698, 2.217], [4.301, 3.308, 7.382]], "Sn": [[0.892, 4.59, 2.187], [2.417, 5.959, 9.988], [4.346, 3.129, 0.757], [10.169, 0.471, 8.676], [2.16, 0.033, 2.193], [5.528, 6.034, 9.277], [4.27, 0.175, 9.446], [9.705, 6.13, 0.507], [6.941, 2.675, 8.914], [10.398, 3.651, 9.432], [10.217, 9.756, 0.805], [5.091, 1.658, 6.488], [8.912, 6.167, 3.973], [6.806, 4.13, 5.181], [2.078, 0.35, 5.91], [7.029, 7.269, 6.695], [7.308, 0.385, 1.022], [2.509, 8.089, 7.388], [0.193, 3.548, 5.642]]}}, "structure_relaxed_by_dft": {"cubic_cell_side_angstrom": 10.762, "positions_angstrom": {"Ga": [[6.407, 6.308, 1.729], [1.99, 8.891, 10.322], [8.078, 1.06, 5.905], [1.462, 6.203, 5.115]], "In": [[3.968, 5.111, 6.508], [4.241, 8.293, 4.464], [10.037, 1.302, 3.402], [7.556, 8.697, 9.719], [7.809, 3.567, 1.528], [3.965, 5.208, 3.077], [2.45, 2.661, 8.243], [10.247, 6.267, 7.552], [7.637, 9.175, 3.75], [4.601, 8.743, 1.176], [5.029, 0.851, 3.564], [9.884, 9.237, 6.153]], "O": [[5.886, 10.026, 10.585], [3.381, 0.798, 7.616], [1.937, 4.634, 6.044], [3.177, 10.287, 0.357], [5.723, 2.586, 4.498], [2.009, 5.866, 3.393], [9.59, 5.551, 9.394], [0.457, 3.18, 3.563], [7.873, 5.48, 0.904], [8.845, 2.287, 9.22], [10.115, 3.874, 0.753], [3.079, 9.371, 5.938], [5.583, 4.416, 1.853], [9.256, 2.381, 5.195], [4.154, 4.872, 10.274], [6.195, 8.339, 5.224], [1.227, 2.069, 6.506], [6.204, 7.924, 8.403], [0.295, 0.765, 1.572], [3.185, 7.543, 0.183], [3.66, 1.217, 5.065], [6.747, 4.465, 9.575], [9.244, 8.033, 0.041], [3.789, 1.557, 2.032], [10.181, 4.149, 7.408], [0.647, 10.235, 7.134], [1.177, 0.224, 4.03], [4.804, 7.142, 2.634], [1.182, 9.009, 1.43], [3.609, 6.438, 8.277], [8.774, 7.84, 7.533], [6.359, 0.322, 5.566], [10.447, 5.471, 5.102], [5.912, 5.639, 7.288], [6.047, 7.261, 0.127], [7.042, 2.74, 6.791], [6.405, 2.176, 0.283], [8.757, 0.029, 7.358], [0.407, 9.927, 9.817], [7.912, 5.688, 5.737], [7.99, 4.371, 3.512], [8.613, 10.563, 10.219], [6.186, 10.247, 2.51], [7.504, 7.209, 2.902], [8.956, 10.617, 4.67], [3.258, 9.246, 8.844], [8.636, 9.866, 1.991], [1.565, 4.334, 9.149], [2.795, 4.059, 1.688], [0.651, 1.906, 9.236], [1.265, 7.408, 8.963], [9.117, 7.993, 4.745], [5.875, 1.019, 8.4], [3.221, 6.918, 5.661], [3.685, 2.055, 9.96], [0.983, 5.919, 0.591], [10.18, 6.049, 2.473], [5.167, 5.176, 4.765], [3.672, 9.692, 3.001], [0.762, 7.527, 6.348], [8.258, 1.708, 2.199], [4.311, 3.274, 7.362]], "Sn": [[0.89, 4.587, 2.182], [2.423, 5.949, 9.975], [4.338, 3.126, 0.738], [10.16, 0.49, 8.678], [2.146, 0.049, 2.165], [5.516, 6.039, 9.26], [4.259, 0.171, 9.421], [9.699, 6.164, 0.512], [6.918, 2.675, 8.892], [10.375, 3.656, 9.429], [10.192, 9.744, 0.808], [5.077, 1.613, 6.476], [8.891, 6.162, 3.966], [6.846, 4.056, 5.129], [2.059, 0.347, 5.886], [6.995, 7.239, 6.661], [7.29, 0.383, 1.013], [2.508, 8.071, 7.389], [0.17, 3.525, 5.628]]}}, "run_times": ["melt and quench on the learned potential PET-MAD-S 1.6 (with VASP's single points, to correct its pressure), 6 runs (97 to 100 atoms): 3,110 to 5,465 s each on 16 vCPUs (AMD EPYC).", "r²SCAN+rVV10 relaxation in VASP, 6 runs (97 to 100 atoms): 1,020 to 4,107 s each on 16 vCPUs (AMD EPYC, Intel Xeon).", "r²SCAN response to a field in VASP, 4 runs (97 to 100 atoms): 2,463 to 3,793 s each on 16 vCPUs (AMD EPYC).", "r²SCAN+rVV10 force constants in VASP, 4 runs (97 to 100 atoms): 1,609 to 2,272 s each on 16 vCPUs (AMD EPYC).", "r²SCAN+rVV10 elastic constants in VASP, 6 runs (97 to 100 atoms): 2,267 to 3,851 s each on 16 vCPUs (AMD EPYC).", "HSE06 levels in VASP, 4 runs (97 to 100 atoms): 357 to 445 s each on 16 vCPUs (AMD EPYC).", "r²SCAN optical spectrum in VASP, 4 runs (97 to 100 atoms): 1,721 to 8,109 s each on 16 vCPUs (AMD EPYC)."]}